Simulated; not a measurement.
{"formula": "NaF", "space_group": "Fm-3m", "property": "the electronic and static permittivities, Born charges and optical vibrations at Γ", "method": {"name": "a repeat of the dielectric response, starting from the crystal as relaxed in r²SCAN", "program": "VASP 6.6.1", "run_in": "r²SCAN", "the_first_calculation_was_run_in": "r²SCAN", "as_run": ["VASP calculated the response to a field from finite fields, and the vibrations at Γ from displacements in r²SCAN, for the crystal as our DFT code relaxed it."], "by_quantity": ["birefringence: r²SCAN, of the electrons alone, at long wavelengths; in size", "refractive index: r²SCAN, of the electrons alone, at long wavelengths"], "the_first_calculation_in_general": "Perturbation theory gives the electronic permittivity and, except in most magnets, the Born charges. Where it can't take the ground state's functional, another stands in. Harmonic vibrations give the ions' part. Against measurements, r²SCAN's electronic permittivity was typically 5% off (HSE06's 2%), at worst 31% high or 66% low, and the top frequency 3%. Across 120 crystals, r²SCAN's static permittivity was typically 4% off below 20, and 21% above. Our DFT code gives the electrons' response and force constants. A repeat uses VASP. Our own scripts take slopes where runs give only forces or Berry phases, impose symmetry and sum rules, find the modes, and apply Gonze and Lee's formulas.", "caveats": ["VASP's response to a field is on a fixed k-mesh, and unlike our DFT code's has no test of its own error."]}, "notes": ["VASP calculated the response to a field from finite fields, and the vibrations at Γ from displacements in r²SCAN, for the crystal as our DFT code relaxed it.", "VASP's response to a field is on a fixed k-mesh, and unlike our DFT code's has no test of its own error. We set its finite fields up to 2.5 times as strong as those from which VASP warns of tunnelling."], "structure": {"cell": {"a": 4.594}, "sites": [["Na", "4a", 0, 0, 0], ["F", "4b", 0.5, 0.5, 0.5]], "relaxed_in": "r²SCAN", "starting_structure": "a measured one from the Crystallography Open Database"}, "values": {"electronic_permittivity": 1.81, "static_permittivity": 4.6, "refractive_index": 1.344, "birefringence": 0, "lowest_optical_vibration_at_Γ_in_cm⁻¹": 265, "highest_vibration_at_Γ_without_the_longitudinal_shift_in_cm⁻¹": 265, "highest_vibration_at_Γ_with_the_longitudinal_shift_in_cm⁻¹": 423}, "notes_on_the_results": {"notes": ["Electronic permittivity ε∞, with the ions held: 1.81. Well below the gap and above the vibrations, the mean gives a refractive index of 1.344.", "Born charges in e, as means over directions: Na +1.00, F −1.00.", "Static permittivity, with the ions free and the cell held: 4.59. The ions' part comes from the vibration at 265 cm⁻¹, whose kinetic energy is 55% F and 45% Na.", "Optical vibrations at Γ, without the longitudinal shift, in cm⁻¹: 265* (×3). Those marked * are infrared-active. With the field that a long polar wave brings, the highest frequency in any direction is 423 cm⁻¹."]}, "run_times": {"this_calculation": ["VASP, r²SCAN finite-field permittivity and Born charges with their ground state (2 atoms, 6×6×6 k-mesh): 5.5 min on 16 vCPUs (AMD EPYC).", "VASP, r²SCAN forces in one displaced cell for Γ phonons, 4 runs (2 atoms, 7×7×7 k-mesh): 14 to 18 s each on 16 vCPUs (AMD EPYC), summing to 65 s.", "Together these used 1.7 vCPU-hours."]}}